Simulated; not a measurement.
{"formula": "Li8N2Te", "space_group": "I4_1md", "property": "point defect", "of": {"defect": "Te on N's site"}, "method": {"name": "r²SCAN supercell at one k-point, searched from several starting structures in PBEsol, corrected for its size, and set against HSE06's band edges", "program": "VASP 6.6.1, with our DFT code for the band edges and the permittivity, and pydefect 0.10.1 for the correction"}, "notes": ["Charges from +1 to −1 were calculated, in a supercell of 88 atoms whose images lie 10.1 Å apart. There, at one mean-value k-point, away from Γ, VASP relaxed ten defect structures with PBEsol, and then, with r²SCAN, the best at each charge that the defect held. A relaxation stops, often at its first step in the second functional, once it is predicted to gain under 4 meV more in the first or 8 meV in the second, and that gain is counted. One that runs out of steps may have up to 50 meV left. The size correction (after Kumagai and Oba) uses a static permittivity of 14.9 to 15.2 by axis.", "The remaining notes are on the crystal's structure and ground state.", "The gap in r²SCAN is typically 20 to 30% too narrow, by our tests."], "caution": "Some of these results are doubtful; see the notes after them.", "values": {"host_band_gap_eV": 3.39, "stable_charges": [1, 0], "further_charges_may_be_stable": true, "transition_levels": [{"charges": "+1/0", "above_valence_band_eV": 3.36, "below_conduction_band_eV": 0.03, "kind": "shallow donor"}], "formation_energy_with_fermi_level_at_valence_band_top_eV": {"+1": 0.57, "0": 3.93}, "formation_energy_with_fermi_level_in_mid_gap_eV": 2.26, "growth_for_these_energies": {"favours_the_defect": "most", "chemical_potentials_from_elements_at_0_K_eV": {"Te": -3.59, "N": -1.92}, "in_equilibrium_with": ["elemental Li", "solid Li₂Te from the Materials Project"]}, "opposite_growth": {"chemical_potentials_from_elements_at_0_K_eV": {"Te": -3.36, "N": -1.03}, "in_equilibrium_with": ["N₂ gas at 1000 K and 1 bar", "solid Li₃N from the Materials Project"], "adds_to_formation_energy_eV": 0.66}}, "structure": {"cell": {"a": 7.167, "c": 10.191}, "sites": [["Li", "4a", 0, 0, 0], ["Li", "4a", 0, 0, 0.4178], ["Li", "8b", 0, 0.1542, 0.1845], ["Li", "16c", 0.1861, 0.2456, 0.5476], ["N", "8b", 0, 0.269, 0.3759], ["Te", "4a", 0, 0, 0.7296]], "relaxed_in": "r²SCAN", "starting_structure": "a calculated one from the Materials Project"}, "ground_state": {"method": "r²SCAN", "program": "our DFT code", "energy_above_hull_meV_per_atom": 0, "magnetic_order": "none"}, "notes_on_the_results": {"notes": ["Aligned by the mean electrostatic potential, HSE06's valence-band top lies 0.53 eV below r²SCAN's, and its conduction-band bottom 0.10 eV below r²SCAN's, whose gap is 2.96 eV with the supercell's settings. These values leave out spin–orbit coupling, which narrows the ground state's gap by 0.04 eV. Unless it is said below, a deep level stays put while those edges move, so its depth changes by that edge's shift.", "The level (+1/0) is shallow: no deeper state of its electron was found by a search that began in PBEsol, and a hydrogen-like model with a calculated band mass of 0.5 free-electron masses binds it by roughly 0.03 eV.", "At a charge of +1, it has 10 Li at 2.43 to 2.78 Å, where N had 9 Li at 1.97 to 2.21 Å, and 4 Li atoms have moved 0.6 to 0.8 Å off their sites.", "At a charge of −1 the extra electrons spread widely from each of the search's usual starting structures that settled in PBEsol, whose conduction band lies too low. So four distorted starting structures were relaxed again at a k-point where that band lies 0.31 eV higher. None gave a settled structure with those electrons localised in the gap. A DX centre isn't ruled out.", "N₂ is taken as no richer than at 1000 K and 1 bar, and all else is at 0 K. The supercell's shape and volume were held, and the strain around this Te reaches its images, so the formation energies may be too high or too low.", "Only the nearest neighbours are listed, so longer bonds may be left out. HSE06 often makes so wide a gap too narrow, by a few tenths of an eV or, in the widest, by over 2 eV, so levels may lie further from one edge or both than is given, and one just inside the true gap may be missed. The edges' error also passes into the formation energies of charged states, and of those with a shallow or localised carrier."], "on_the_method": {"known_error": "This sort of defect wasn't checked systematically, but donors' levels deeper than 0.1 eV were 0.4 eV from measured ones on average, and anion vacancies' 0.6 eV; formation energies were 0.5 eV off for Schottky and Frenkel pairs, nearly all in halides, and a like calculation of neutral oxygen vacancies was 0.8 eV off."}}, "run_times": {"this_property": ["Our DFT code, r²SCAN single point (22 atoms, 75 k-points): 12 s on 4 vCPUs (AMD EPYC).", "Our DFT code, HSE06 single point with band energies (22 atoms, 75 k-points, bands at 4 k-points): 1.8 min on 16 vCPUs (AMD EPYC).", "Our DFT code, r²SCAN single point with band energies (22 atoms, 75 k-points, bands at 4 k-points): 11 s on 4 vCPUs (AMD EPYC).", "Our DFT code, r²SCAN DFPT Γ-point phonons, permittivity and Born charges with their ground state (22 atoms, 75 k-points, further k-points of its own for the field's response): 39 s on 16 vCPUs (AMD EPYC).", "pydefect, finite-size charge corrections, 9 runs: 2 to 3 s each on 4 vCPUs (AMD EPYC), summing to 21 s.", "Its runs, timed or not, include those on the perfect crystal, and any on an element, but not those behind its hull of competing phases."]}}